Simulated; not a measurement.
{"formula": "Li3TeS3Br", "space_group": "R3m", "property": "Bader charges", "method": {"name": "r²SCAN, with Bader's analysis of the density", "program": "our DFT code", "known_error": "In our tests on over 100 crystals, our DFT code's and VASP's mean charges of an element differed by 0.01 e in the median, and by about 0.3 e at most, in perchlorates, where our DFT code's match a calculation with all the electrons."}, "notes": ["A Bader charge is not an oxidation state: in a salt it's usually smaller, and in an alloy it also counts how the atoms share the space.", "Our own script averages the atoms' charges, and gives any maximum of the density on a bond between two like atoms of a non-metal or metalloid to those atoms.", "The values leave out spin–orbit coupling.", "The remaining notes are on the crystal's structure and ground state.", "The gap in r²SCAN is typically 20 to 30% too narrow, by our tests."], "structure": {"cell": {"a": 7.748, "c": 11.001}, "sites": [["Li", "9b", 0.1525, 0.8475, 0], ["Te", "3a", 0, 0, 0.6737], ["S", "9b", 0.1575, 0.8425, 0.772], ["Br", "3a", 0, 0, 0.3374]], "relaxed_in": "r²SCAN", "starting_structure": "a calculated one, made by putting other elements into a structure from the Materials Project or the Crystallography Open Database and relaxing it with the learned potential PET-OMat"}, "values": {"mean_charges_e": {"Li": 0.89, "Te": 1.19, "S": -1.01, "Br": -0.84}, "mean_basin_volumes_Å3": {"Li": 3.9, "Te": 29.1, "S": 36.8, "Br": 39.5}}, "ground_state": {"method": "r²SCAN", "program": "our DFT code", "energy_above_hull_meV_per_atom": 31, "magnetic_order": "none"}, "run_times": {"this_property": ["Our DFT code, r²SCAN single point with Bader charges (8 atoms, 200 k-points): 14 s on 4 vCPUs (Intel Xeon)."]}}